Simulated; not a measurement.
{"formula": "Ca2LaIrO6", "space_group": "P2_1/c", "property": "Bader charges", "method": {"name": "r²SCAN, with Bader's analysis of the density", "program": "our DFT code", "known_error": "In our tests on over 100 crystals, our DFT code's and VASP's mean charges of an element differed by 0.01 e in the median, and by about 0.3 e at most, in perchlorates, where our DFT code's match a calculation with all the electrons."}, "notes": ["A Bader charge is not an oxidation state: in a salt it's usually smaller, and in an alloy it also counts how the atoms share the space.", "Our own script averages the atoms' charges, and gives any maximum of the density on a bond between two like atoms of a non-metal or metalloid to those atoms.", "Electrons between the atoms, as in an electride, count as an atom's unless the density has a maximum there.", "The values leave out spin–orbit coupling.", "The remaining notes are on the crystal's structure and ground state.", "Without a U, r²SCAN can turn an insulating oxide or halide with moments into a metal.", "The magnetic orders were compared without spin–orbit coupling, which is strong on Ir, and can change which is lowest.", "r²SCAN can give a metal moments that are too large, or that the real one lacks, and can choose the wrong order."], "caution": "The crystal's structure or ground state is in some doubt; see the notes after the results.", "structure": {"cell": {"a": 5.61, "b": 5.961, "c": 9.981, "beta": 124.8}, "sites": [["Ca", "4e", 0.244, 0.0519, 0.734], ["La", "2a", 0, 0, 0], ["Ir", "2d", 0.5, 0, 0.5], ["O", "4e", 0.1555, 0.0734, 0.2744], ["O", "4e", 0.2512, 0.6706, 0.0464], ["O", "4e", 0.4236, 0.2303, 0.0788]], "relaxed_in": "r²SCAN", "starting_structure": "a calculated one from the Open Quantum Materials Database"}, "values": {"mean_charges_e": {"Ca": 1.59, "La": 2.09, "Ir": 2.06, "O": -1.22}, "mean_basin_volumes_Å3": {"Ca": 12.1, "La": 18.3, "Ir": 11.4, "O": 13.8}}, "ground_state": {"method": "r²SCAN", "program": "our DFT code", "energy_above_hull_meV_per_atom": 91, "magnetic_order": "ferromagnetic", "kind_of_order_is_decided_in_this_method": false}, "notes_on_the_results": {"notes": ["The remaining notes are on the crystal's structure and ground state.", "The magnetic order is undecided, since the lowest states are too close to rank with confidence.", "The gap depends on the order: in r²SCAN and on the same k-points, another state, with opposed spins and no net moment, has a gap of 0.41 eV.", "Spin–orbit coupling takes the ground state's density of states at the Fermi level from 0.06 to 0.11 per eV per atom.", "By the formula's charges, its Ir has four 5d electrons, and in an octahedron spin–orbit coupling usually leaves such an ion with no moment (J = 0). So the real crystal may well have no moments on Ir, and no order of them. In our tests K₂OsBr₆ and Ba₂YIrO₆ kept their moments even with the coupling, though both are really non-magnetic (Warzanowski et al., doi:10.1103/PhysRevB.108.125120, 2023; and Hammerath et al., arXiv:1707.06027, 2017)."]}, "run_times": {"this_property": ["Our DFT code, r²SCAN single point with Bader charges (20 atoms, 384 k-points, spin-polarised): 2.4 min on 16 vCPUs (Intel Xeon)."]}}